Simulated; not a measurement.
{"formula": "ZnZr(SO4)3", "space_group": "R3c", "property": "Seebeck coefficient against doping and temperature", "of": {"carriers": "electrons"}, "method": {"name": "Boltzmann equation at a constant relaxation time, on HSE06's bands with spin–orbit coupling, as our own script fitted them to its levels and r²SCAN's", "program": "The DFT code and BoltzTraP2 26.3.1", "known_error": "In our only tests with gaps over 1 eV in r²SCAN, on three oxides and TiCoSb, whose gaps reach 2.2 eV, it fell short of all 14 measured coefficients, typically by a third."}, "notes": ["BoltzTraP2 interpolated the bands from 33 k-points that symmetry leaves distinct, and misses further points near the edges by about 2 meV.", "Each mass is that of one parabolic band with as many electrons and the same conductivity or Seebeck coefficient.", "The values without an axis are for grains of all orientations side by side.", "While one sign of carrier conducts, the coefficient depends on how the relaxation time changes with energy, and not on its length. The second set of values has scattering in proportion to the density of states, which in doped crystals missed measurements by more, nearly always falling short, and sometimes had the wrong sign.", "The highest power factor is sought among the dopings of 10¹⁷ to 10²¹ per cm³ that give the coefficient the carriers' own sign, and leave the Fermi level within 0.5 eV of the gap.", "Doping only moves the Fermi level in the static crystal's bands, which is crude at 10²¹ per cm³. Phonon drag and polarons are left out, and whether the crystal can be so doped or so heated isn't calculated.", "The remaining notes are on the crystal's structure and ground state.", "The gap in r²SCAN is typically 20 to 30% too narrow, by our tests."], "values": {"net_doping_per_cm3": [1e+18, 1e+19, 1e+20, 1e+21], "seebeck_coefficient_microvolt_per_K": {"300 K": [-709, -511, -312, -109], "600 K": [-752, -553, -354, -152], "900 K": [-780, -581, -382, -181]}, "seebeck_coefficient_with_scattering_by_density_of_states_microvolt_per_K": {"300 K": [-681, -483, -286, -93], "600 K": [-738, -540, -341, -141], "900 K": [-771, -572, -374, -174]}, "seebeck_coefficient_by_axis_microvolt_per_K": {"a": {"300 K": [-706, -508, -309, -106], "600 K": [-749, -550, -352, -149], "900 K": [-777, -579, -380, -179]}, "c": {"300 K": [-714, -515, -317, -114], "600 K": [-756, -557, -358, -156], "900 K": [-783, -585, -386, -185]}}, "conductivity_over_relaxation_time_1e18_per_ohm_m_s": {"300 K": [0.0061, 0.061, 0.6, 4.8], "600 K": [0.0034, 0.034, 0.33, 2.8], "900 K": [0.0022, 0.022, 0.22, 1.9]}, "conductivity_over_relaxation_time_by_axis_1e18_per_ohm_m_s": {"a": {"300 K": [0.0059, 0.059, 0.58, 4.6], "600 K": [0.0032, 0.032, 0.32, 2.7], "900 K": [0.0021, 0.021, 0.2, 1.8]}, "c": {"300 K": [0.0065, 0.065, 0.63, 5.2], "600 K": [0.0037, 0.037, 0.37, 3.1], "900 K": [0.0025, 0.025, 0.24, 2.1]}}, "fermi_level_above_the_conduction_band_bottom_eV": {"300 K": [-0.17, -0.11, -0.04, 0.03], "600 K": [-0.38, -0.26, -0.14, -0.01], "900 K": [-0.61, -0.44, -0.26, -0.07]}, "conductivity_mass_in_electron_masses": {"300 K": [4.6, 4.6, 4.7, 5.9], "600 K": [8.3, 8.3, 8.4, 10], "900 K": [13, 13, 13, 15]}, "seebeck_mass_in_electron_masses": {"300 K": [5.3, 5.3, 5.2, 4.0], "600 K": [3.7, 3.7, 3.6, 3.1], "900 K": [3.1, 3.1, 3.0, 2.7]}, "highest_power_factor_over_relaxation_time_1e10_W_per_m_K2_s": {"300 K": 8.1, "600 K": 7.1, "900 K": 6.3}, "doping_at_that_power_factor_per_cm3": {"300 K": 4e+20, "600 K": 6e+20, "900 K": 8e+20}, "seebeck_coefficient_at_that_power_factor_microvolt_per_K": {"300 K": -195, "600 K": -200, "900 K": -202}, "gap_of_these_bands_eV": 5.91}, "structure": {"cell": {"a": 8.74, "c": 22.583}, "sites": [["Zn", "6a", 0, 0, 0.0005], ["Zr", "6a", 0, 0, 0.2105], ["S", "18b", 0.0121, 0.2945, 0.1021], ["O", "18b", 0.0285, 0.2083, 0.7615], ["O", "18b", 0.0384, 0.2132, 0.0501], ["O", "18b", 0.1534, 0.4644, 0.8222], ["O", "18b", 0.1598, 0.4693, 0.112]], "relaxed_in": "r²SCAN", "starting_structure": "a calculated one from the Materials Project"}, "ground_state": {"method": "r²SCAN", "program": "dft", "energy_above_hull_meV_per_atom": 0, "magnetic_order": "none"}, "notes_on_the_results": {"notes": ["The bands are r²SCAN's, corrected by a fit to HSE06's own levels at 18 k-points. Near the edges the fit misses a point that is left out of it by about 7 meV, on average.", "The bands have a gap of 5.91 eV, against a gap of 4.66 eV in r²SCAN with spin–orbit coupling.", "Within 0.3 eV of their bottom, the conduction bands have minima at the zone-boundary point k = (0, 0.5, 1) (3 valleys), at Γ (one valley, in one spin–orbit branch, 0.01 eV higher), at Γ (one valley, 0.05 eV higher), at Γ (one valley, 0.12 eV higher) and further off at other points. Here k is in the reciprocal axes of the conventional cell. Valleys with a barrier of under 15 meV between them count as one. Where the coupling parts the spins, a valley that is named for a point may lie beside it."]}, "run_times": {"this_property": ["r²SCAN+SOC single point with band energies, 4 runs (34 atoms, 25 k-points): from 41 s (bands at 4 k-points) to 91 s (bands at 21 k-points) on 16 vCPUs (Intel Xeon), summing to 4.2 min.", "Gaussian-process model of a hybrid's correction to the bands, 3 runs: 1 s each on 4 vCPUs (AMD EPYC), summing to 3 s.", "HSE06+SOC single point with band energies, 2 runs (34 atoms, 2×2×2 k-mesh, bands at 7 k-points, light settings): 6.1 to 7.9 min each on 32 vCPUs (Intel Xeon).", "BoltzTraP2, band interpolation and Boltzmann transport (34 atoms, 48 bands, 33 irreducible k-points): 6 s on 4 vCPUs (AMD EPYC).", "BoltzTraP2, band interpolation and search for valleys (34 atoms, 48 bands, 33 irreducible k-points): 2 s on 4 vCPUs (AMD EPYC).", "Together these used 8.6 vCPU-hours."]}}